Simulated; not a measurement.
{"formula": "AlTi7N8", "space_group": "Fm-3m", "property": "optical response and colour of a metal", "method": {"name": "r²SCAN", "program": "dft", "known_error": "In our tests on 21 metals, its reflectance near 633 nm missed the measured one by 4 percentage points in the median, but by 19 to 28 in copper, TiN and AuAl₂, and in an earlier test by 38 in VN."}, "notes": ["The spectrum is that of independent particles, without local fields or spin–orbit coupling. The free electrons' damping isn't calculated, but taken as 0.1 eV. The transitions between bands are smeared by 0.1 eV, and their lifetimes, which would smooth peaks and dips, are left out.", "A reflectance is a flat surface's at normal incidence, and the colour is that of its mirror reflection in daylight. They and ε are means over polarisations. The film is free-standing and has that mean ε, and the sunlight is AM1.5G. The sphere is far smaller than the wavelength, and a value for a range is a mean over photon energy. The dip is the lowest clear local minimum from 390 to 750 nm, and its place is only rough.", "The lowest plasmon is taken as the first energy at which ε₁ rises through zero with an ε₂ under 2, or under 5 if that zero is sharp. The strongest peak of energy loss can lie far higher."], "values": {"unscreened_plasma_energy_of_free_electrons_eV": 5.68, "lowest_plasmon_eV": 2.62, "interband_onset_eV": null, "width_of_clear_window_above_plasmon_eV": 0.0, "reflectance_percent": {"450 nm": 14, "550 nm": 64, "633 nm": 79, "650 nm": 80}, "permittivity_at_633_nm": {"ε1": -7.9, "ε2": 3.2}, "dip_in_reflectance": {"wavelength_nm": 440, "reflectance_percent": 13}, "interband_ε2": {"0.5 eV": 109, "0.75 eV": 28, "1 eV": 9.3, "1.25 eV": 5.7, "1.5 eV": 4.8, "2 eV": 2.6, "3 eV": 2.8, "5 eV": 5.6}, "plasmonic_quality_−ε1/ε2_at_633_nm": 2.5, "colour_CIELAB": {"L*": 83, "a*": 0, "b*": 58, "C*": 58}, "sunlight_absorbed_by_an_opaque_piece_percent": 29, "daylight_through_a_10_nm_film_percent": 72, "absorption_of_a_small_sphere_in_water_um2_per_um3": {"400 to 700 nm": 42, "700 to 1350 nm": 3.0}, "mean_interband_ε2_from_800_to_2500_nm": 22}, "structure": {"cell": {"a": 8.427}, "sites": [["Al", "4a", 0, 0, 0], ["Ti", "4b", 0.5, 0.5, 0.5], ["Ti", "24d", 0, 0.25, 0.25], ["N", "8c", 0.25, 0.25, 0.25], ["N", "24e", 0.2422, 0, 0]], "relaxed_in": "r²SCAN", "starting_structure": "an ordered model of a disordered alloy, made by putting other elements into a structure from the Materials Project or the Crystallography Open Database and relaxing it with the learned potential PET-OMat"}, "ground_state": {"method": "r²SCAN", "program": "dft", "energy_above_hull_meV_per_atom": 72, "magnetic_order": "none"}, "notes_on_the_results": {"notes": ["With the transitions between bands, the lowest plasmon lies at 2.62 eV, where the mean ε₁ rises through zero and ε₂, with the free electrons' part, is 2.2. With such a loss a zero counts only if its width is under a fifth of its energy, and this one's width is 0.51 eV.", "Up to 8 eV, the mean ε₂ of the transitions between bands has a local peak of 10 at 5.8 eV. It is already over 1 at 0.3 eV, the lowest energy that is looked at, so no onset is given. It is over 1 at the plasmon, so no clear window, in which it would stay under 1, opens there.", "Between 0.5 and 5 eV, a small sphere of it in water absorbs with its most prominent peak at 2.29 eV, where its cross-section for each volume is 104 μm² per μm³ and ε is −3.3 + 2.3i. The sphere's plasmon needs ε₁ near −3.5 and a small ε₂."]}, "run_times": {"this_property": ["r²SCAN single point with independent-particle optics (16 atoms, 432 k-points, 87 empty bands): 17 min on 4 vCPUs (AMD EPYC)."]}}